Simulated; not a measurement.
{"formula": "ZnNiTe", "space_group": "R3m", "property": "relaxed structure and formation energy", "method": {"name": "r²SCAN+rVV10", "program": "dft", "known_error": "On layered crystals in our tests, it missed measured formation enthalpies by 0.08 eV per atom and volumes by 1.9% on average. Its competing phases and elements may have used any of our builds. Put on one zero, their energies agreed within 0.13 meV per atom in nine of ten, but about one magnetic run in fifty ended in another state."}, "notes": ["A learned potential took the relaxation's first steps, and DFT finished it. No distortion of lower symmetry was looked for, except any that an order of spins or orbitals brings, so the crystal may be unstable against one.", "The values with spin–orbit coupling rest on a further run, with no atom moved. All the others leave it out.", "The hull is built from a list of measured and predicted phases of these elements, in the same method. Most of those were relaxed by a learned potential and then loosely by DFT, which in a few left the potential's cell as it was.", "In our tests the cohesive energies of 22 transition metals missed by 0.4 eV per atom on average, and a compound carries its elements' errors in proportion.", "The states at the Fermi level are averaged over about 0.1 eV.", "A label such as Zn1 counts that element's sites, in the structure's order.", "Our list of phases has no other structure of this formula, so none was compared."], "structure": {"cell": {"a": 4.042, "c": 24.47}, "sites": [["Zn", "3a", 0, 0, 0], ["Zn", "3a", 0, 0, 0.3971], ["Ni", "3a", 0, 0, 0.1026], ["Ni", "3a", 0, 0, 0.7123], ["Te", "3a", 0, 0, 0.6098], ["Te", "3a", 0, 0, 0.8143]], "relaxed_in": "r²SCAN+rVV10", "before_relaxation": {"source": "a calculated one from the Alexandria database", "space_group": "R3m", "cell": {"a": 4.113, "c": 25.086}, "sites": [["Zn", "3a", 0, 0, 0], ["Zn", "3a", 0, 0, 0.397], ["Ni", "3a", 0, 0, 0.1023], ["Ni", "3a", 0, 0, 0.7124], ["Te", "3a", 0, 0, 0.6113], ["Te", "3a", 0, 0, 0.8127]]}}, "values": {"formation_energy_eV_per_atom": -0.284, "energy_above_hull_meV_per_atom": 72, "cohesive_energy_eV_per_atom": 3.32, "band_gap_eV": 0.0, "states_at_fermi_level_per_eV_per_atom": 0.56, "unenhanced_sommerfeld_coefficient_mJ_per_K2_per_mol_of_atoms": 1.31, "density_g_per_cm3": 7.24, "volume_Å3_per_atom": 19.24, "magnetic_order": "none", "formation_energy_with_spin_orbit_eV_per_atom": -0.281, "band_gap_with_spin_orbit_eV": 0.0, "states_at_fermi_level_with_spin_orbit_per_eV_per_atom": 0.53, "dimensions_of_bonding": 2, "is_polar": true, "nearest_neighbours_Å": {"Zn–Ni": 2.38, "Ni–Te": 2.5}, "neighbours": {"Zn1": "4 Ni (1 at 2.51 and 3 at 2.59 Å), 3 Te at 2.72 Å and 3 Zn at 2.81 Å", "Zn2": "6 Ni (3 at 2.38 and 3 at 2.52 Å), 3 Zn at 2.81 Å and 3 Te at 3.11 Å", "Ni1": "4 Zn (1 at 2.51 and 3 at 2.52 Å), 3 Te at 2.58 Å and 3 Ni at 2.72 Å", "Ni2": "6 Zn (3 at 2.38 and 3 at 2.59 Å), 2 Te at 2.50 and 2.51 Å and 3 Ni at 2.72 Å", "Te1": "1 Ni at 2.51 Å and 3 Zn at 2.72 Å", "Te2": "4 Ni (1 at 2.50 and 3 at 2.58 Å) and 3 Zn at 3.11 Å"}, "lowest_mixture_of_other_formulas": [{"formula": "ZnTe", "space_group": "F-43m", "share_of_atoms": 0.667, "formation_energy_eV_per_atom": -0.534, "structure_is_from": "the Materials Project"}, {"formula": "Ni", "share_of_atoms": 0.333}], "energy_above_that_mixture_meV_per_atom": 72}, "notes_on_the_results": {"notes": ["Through its 3 Te, Zn1 shares corners with 6 Zn (Zn–Te–Zn 96°) and 3 Ni. Through its 3 Te, Zn2 shares edges with 3 Ni, and corners with 6 Zn (Zn–Te–Zn 81°) and 6 Ni. Through its 3 Te, Ni1 shares edges with 3 Zn, and corners with 3 Zn and 9 Ni (Ni–Te–Ni 65 to 103°). Through its 2 Te, Ni2 shares corners with 6 Zn and 3 Ni (Ni–Te–Ni 65°).", "The strongest bonds, judged by their lengths, form layers, and the shortest contact between those is Te–Te at 3.92 Å.", "The formation energy is relative to hcp Zn, ferromagnetic fcc Ni and trigonal Te.", "No lower state came from starting with parallel or opposed spins."]}, "run_times": {"relaxation_and_ground_state": ["The learned potential PET-OMat, first guess at the structure, which DFT may not use (6 atoms): 8 s on 4 vCPUs (AMD EPYC).", "r²SCAN+rVV10 single point, 7 runs (6 atoms): from 8 s (392 k-points, light settings) to 30 s (338 k-points, spin-polarised, light settings) on 4 vCPUs, summing to 2.1 min.", "r²SCAN+rVV10 single point, 4 runs (12 atoms, spin-polarised, light settings): from 5 s (169 k-points) to 14 s (196 k-points) on 16 vCPUs (AMD EPYC), summing to 34 s.", "r²SCAN+rVV10 relaxation, 2 runs (6 atoms): 13 s (392 k-points, 7 steps) and 17 s (800 k-points, 6 steps) on 16 vCPUs (AMD EPYC).", "r²SCAN+rVV10 single point with band energies (6 atoms, 400 k-points, bands at 213 k-points): 8 s on 16 vCPUs (AMD EPYC).", "r²SCAN+rVV10 single point with density of states (6 atoms, 196 k-points, 1,568-point k-mesh for the density of states): 14 s on 4 vCPUs (AMD EPYC).", "r²SCAN+rVV10+SOC single point with density of states (6 atoms, 196 k-points, 1,568-point k-mesh for the density of states): 19 s on 16 vCPUs (AMD EPYC).", "Together these used 34 vCPU-minutes."]}}